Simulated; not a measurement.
{"material": "amorphous Si₇₅B₂₅ oxynitride with 65% N", "nominal_atomic_percent": {"B": 10.35, "N": 38.09, "O": 20.51, "Si": 31.05}, "how_its_cells_were_made": "The learned potential PET-MAD-S 1.6 cooled 6 melts of about 100 atoms (starting temperature 3900 to 4200 K) at 110 to 120 K/ps, with its pressure corrected to DFT's, to 45% of their starting temperature, and then to 300 K in a few ps. VASP, in r²SCAN+rVV10 without spin, then relaxed each glass's atoms and volume at 0 K. Springs kept the hot anions from pairing. So fast a quench leaves more disorder than a real glass has, and the composition may really crystallise or unmix.", "cell": "Number 1 of 6. One cell's values scatter about the glass's.", "atoms_in_the_cell": {"B": 10, "N": 38, "O": 20, "Si": 31}, "structure": {"method": "A learned potential's quench, last relaxed in r²SCAN+rVV10 by our DFT code.", "cubic_cell_side_angstrom": 10.666, "positions_angstrom": {"B": [[5.48, 0.65, 2.99], [2.71, 2.08, 8.26], [0.48, 3.53, 3.81], [6.62, 3.7, 1.4], [9.12, 4.12, 8.3], [7.48, 1.56, 1.85], [0.81, 10.43, 4.89], [1.54, 2.56, 1.73], [0.41, 6.78, 1.95], [5.93, 0.56, 8.44]], "N": [[4.95, 10.07, 8.59], [0.27, 7.12, 9.7], [7.53, 2.68, 0.93], [5.9, 1.33, 4.3], [6.26, 1.34, 9.55], [6.03, 6.38, 9.46], [2.3, 3.53, 1.08], [3.26, 5.6, 2.94], [5.3, 6.66, 4.47], [3.93, 0.14, 0.27], [3.34, 8.24, 3.9], [4.98, 7.32, 1.49], [9.13, 9.01, 7.08], [6.71, 8.33, 7.36], [4.15, 7.35, 7.3], [6.25, 0.79, 1.79], [0.41, 0.19, 6.35], [8.83, 4.42, 6.79], [6.33, 0.44, 7.03], [0.24, 9.84, 9.01], [1.71, 1.16, 1.62], [4.19, 0.04, 2.97], [3.71, 5.25, 0.12], [2.47, 0.22, 5.09], [10.4, 4.33, 8.75], [6.4, 4.88, 0.68], [4.49, 4.04, 4.9], [8.39, 1.66, 5.46], [7.92, 3.83, 9.12], [9.85, 3.24, 4.37], [10.65, 0.42, 3.77], [1.38, 8.21, 7.42], [6.33, 5.65, 6.8], [1.75, 9.47, 2.2], [8.97, 1.14, 9.59], [2.76, 6.26, 5.6], [8.66, 8.76, 9.95], [4.69, 9.24, 5.64]], "O": [[5.94, 3.52, 2.62], [8.46, 6.67, 8.1], [7.47, 9.78, 5.0], [1.11, 5.9, 1.18], [3.16, 2.94, 9.15], [0.84, 6.99, 3.23], [2.07, 5.75, 8.3], [10.01, 7.51, 1.5], [0.8, 9.01, 4.73], [8.25, 7.01, 5.48], [1.59, 4.02, 4.46], [8.62, 6.05, 10.58], [6.97, 3.96, 4.9], [2.67, 8.82, 9.73], [10.08, 10.35, 0.99], [4.74, 2.65, 0.52], [2.65, 0.62, 8.35], [8.42, 1.31, 2.78], [2.26, 2.36, 7.0], [0.53, 3.04, 2.54]], "Si": [[5.69, 3.03, 4.11], [1.64, 8.36, 3.51], [1.2, 8.45, 9.13], [2.47, 6.86, 7.16], [4.12, 7.54, 5.44], [5.35, 1.15, 0.34], [0.5, 0.03, 2.14], [5.7, 5.22, 5.3], [8.23, 8.3, 8.37], [5.2, 6.11, 0.37], [9.48, 7.38, 10.63], [7.81, 2.25, 9.9], [9.61, 10.39, 10.06], [3.72, 9.96, 4.44], [2.98, 10.65, 1.72], [5.48, 9.58, 7.08], [8.04, 5.9, 6.72], [2.56, 5.18, 1.44], [2.93, 4.93, 4.51], [0.62, 5.62, 8.99], [3.53, 10.16, 9.45], [4.38, 6.94, 2.95], [8.6, 3.36, 5.51], [7.02, 0.67, 5.5], [0.09, 9.5, 7.3], [5.65, 6.83, 7.88], [9.42, 1.56, 4.02], [7.34, 5.24, 9.98], [3.55, 3.54, 10.61], [7.96, 8.56, 5.94], [1.96, 0.81, 6.55]]}}, "density": {"method": "The volume that VASP's r²SCAN+rVV10 gave after the learned potential's quench.", "known_error": "It was 4% from the measured density (root mean square) in 45 oxide glasses and dense films.", "g_per_cm3": 2.51}, "thermal_conductivity": {"method": "Calculated by the harmonic theory of Allen and Feldman, in r²SCAN+rVV10 without spin, by our plane-wave PAW DFT code. That relaxed the cell's atoms again at its volume, to 0.003 eV/Å, and found its force constants by perturbation theory, at 500 eV and Γ. They were interpolated to 4×4×4 wavevectors, with the long-ranged forces of the Born charges. A mode's diffusivity sums its couplings to the others by the heat flux, and we gave that sum's delta function a Gaussian's standard deviation of 1.9 meV, which is four spacings of the lower half of the modes. The modes have Bose–Einstein statistics, and the structure is frozen at every temperature. Anharmonicity, the long free paths of sound waves, any electrons' heat and a film's interfaces are left out.", "known_error": "It usually reads low, and it failed its check on films. For about 55 bulk oxide glasses at room temperature, it gave a median 0.8 of the measured value, and 0.65 to 1.1 for eight in ten. About a quarter of those were measured as diffusivities, which we multiplied by our own heat capacities. For 19 oxide and nitride films the median was 0.8 too, but that range was 0.5 to 1.6, and it predicted the changes between one laboratory's films no better than assuming none. In–Zn and In–Ga–Zn oxides read 0.45 to 0.75, and no oxide of Hf or Zr could be checked. Other temperatures are nearly unchecked, and the cold values can be much lower still, as Si₃N₄'s was at 100 K.", "at_300_k_w_per_m_k": 1.02, "along_x_y_and_z_at_300_k_w_per_m_k": [0.991, 0.946, 1.11], "by_temperature_w_per_m_k": {"100 K": 0.396, "150 K": 0.617, "200 K": 0.787, "250 K": 0.916, "300 K": 1.02, "400 K": 1.15, "500 K": 1.24, "600 K": 1.3}}, "dielectric_response": {"method": "Perturbation theory in r²SCAN+rVV10 by our DFT code, on a shifted 2×2×2 mesh, with the ions' part from the harmonic modes at Γ. One soft mode can dominate that part in a cell.", "known_error": "These weren't themselves checked against measurements. In 356 oxide cells both constants were a median 2% above those of a method in VASP, whose static constant erred by about 25% against measured oxides. That one was 1.6 to 1.8 times too high for five of nine films with much La or Zr, and only 0.4 to 0.6 of the four highest measured constants, those of Nb₂O₅, SrTa₂O₆, LaLuO₃ and a bismuth borate.", "electronic_dielectric_constant": 3.17, "static_dielectric_constant": 5.94, "mean_born_charges_e": {"B": 2.23, "N": -2.19, "O": -1.84, "Si": 3.15}}, "run_times": ["r²SCAN+rVV10 relaxation, perturbation theory with a field and Allen–Feldman sums in our DFT code (99 atoms): 378 s on 16 vCPUs (AMD EPYC)."]}